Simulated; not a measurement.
{"property": "formation energy of a set of charged defects, by several methods", "host": "CsI", "host_structure": "CsCl-type", "defect": "Schottky pair", "definition": "The energy to make a vacancy of Cs and one of I, whose ions go to extend the crystal, with the defects far apart and fully charged.", "in_every_method": "The structures are r²SCAN's, in fixed supercells on the host's r²SCAN lattice, and the other methods' values are at those. A method shares the doubts of those that it builds on. There is no zero-point, thermal or spin–orbit term, and the two functionals have no added dispersion term. The supercells have no spin polarisation.", "check_against_measurements": "The measured energies were of five alkali halides and three fluorite-type fluorides, and are themselves unsure by 0.1 to 0.3 eV. None was of doubly charged defects, for which the error from the cell's size is likely to be several times as large.", "methods": [{"method": "r²SCAN", "program": "dft", "how": "Plane-wave PAW DFT at 520 eV, in 250 sites. The structures were relaxed with Γ alone, and the value is from single points with one mean-value k-point. It includes 0.25 eV for the periodic images, as point charges in r²SCAN's static permittivity of 7.1.", "known_error": "It missed 8 measured pair energies of halides by 0.20 eV on average (at worst 0.31 too low).", "formation_energy_eV": 1.26}, {"method": "HSE06", "program": "dft", "how": "r²SCAN's value, plus the change from r²SCAN to HSE06 in self-consistent single points, in 54 sites at 520 eV with one mean-value k-point.", "known_error": "It missed 8 measured pair energies of halides by 0.32 eV on average (at worst 0.52 too low).", "formation_energy_eV": 1.0}, {"method": "RPA+ on r²SCAN's orbitals", "program": "dft", "how": "r²SCAN's value, plus the change from r²SCAN to exact exchange with random-phase correlation and a local short-range correction, evaluated once on r²SCAN's orbitals. That is for the whole cell of 54 sites at 500 eV, without the cores' correlation, at the one k-point (½, ½, 0).", "known_error": "It missed 8 measured pair energies of halides by 0.12 eV on average (at worst 0.31 too high).", "formation_energy_eV": 1.44, "each_run_with_its_scf": ["17.9 minutes on 32 vCPUs, with 18 GiB", "16.6 minutes on 32 vCPUs, with 17 GiB", "17.3 minutes on 32 vCPUs, with 17 GiB"]}, {"method": "RPA+ on HSE06's orbitals", "program": "dft", "how": "HSE06's value, plus the change from HSE06 to exact exchange with random-phase correlation and a local short-range correction, evaluated once on HSE06's orbitals. That is for the whole cell of 54 sites at 500 eV, without the cores' correlation, at the one k-point (½, ½, 0).", "known_error": "It missed 8 measured pair energies of halides by 0.12 eV on average (at worst 0.31 too high).", "formation_energy_eV": 1.42, "each_run_with_its_scf": ["22.7 minutes on 32 vCPUs, with 28 GiB", "24.9 minutes on 32 vCPUs, with 28 GiB", "19.9 minutes on 32 vCPUs, with 28 GiB"]}], "warnings_in_those_runs": {"datasets_by_core": "the datasets of I don't use the default core."}, "structures": {"about": "r²SCAN's places in the smaller cell, in Å, of the atoms near the change, in the perfect crystal and then with each defect.", "unit_cell_ang": [[4.617, 0.0, 0.0], [0.0, 4.617, 0.0], [0.0, 0.0, 4.617]], "supercell_ang": [[13.85, 0.0, 0.0], [0.0, 13.85, 0.0], [0.0, 0.0, 13.85]], "atoms": [["Cs 0.00 0.00 0.00 → absent"], ["I 0.00 0.00 0.00 → absent"]]}, "run_times": ["r²SCAN relaxation of the crystal, in the DFT code (2 atoms): 11 s on 16 vCPUs (AMD EPYC).", "r²SCAN relaxation, in the DFT code, 4 runs (53 to 249 atoms): 26 to 277 s each on 16 vCPUs (AMD EPYC).", "r²SCAN single point, in the DFT code, 6 runs (53 to 250 atoms): 16 to 479 s each on 16 vCPUs (AMD EPYC).", "r²SCAN single point, in the DFT code, 3 runs (249 to 250 atoms): 140 to 249 s each on 60 vCPUs (AMD EPYC, Intel Xeon).", "HSE06 single point, in the DFT code, 3 runs (53 to 54 atoms): 90 to 128 s each on 16 vCPUs (AMD EPYC).", "RPA+ single point, in the DFT code, 2 runs (54 atoms): 1,077 to 1,363 s each on 32 vCPUs (Intel Xeon).", "RPA+ single point on r²SCAN's orbitals, in the DFT code, 2 runs (53 atoms): 995 to 1,041 s each on 32 vCPUs (AMD EPYC).", "RPA+ single point on HSE06's orbitals, in the DFT code, 2 runs (53 atoms): 1,194 to 1,493 s each on 32 vCPUs (AMD EPYC)."]}